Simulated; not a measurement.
{"formula": "TlI3", "space_group": "Pnma", "property": "large polarons", "method": {"name": "r²SCAN+rVV10, by Fröhlich's model and Feynman's solution of it, from the band masses, the Born charges and the vibrations at Γ, with the response to a field in r²SCAN", "program": "dft", "known_error": "In our tests on six simple semiconductors and halides, the electrons' coupling lay within 20% of the value that follows from measurements in five (listed by Devreese, arXiv:cond-mat/0004497) and was half of it in CuCl (whose measured phonon we took from memory), and holes, edges of d or f bands and compounds of Pb, Bi or Po weren't tested."}, "notes": ["Spin–orbit coupling is left out. Where an edge is made of the levels of Tl or I, other than s levels, it can change that carrier's mass severalfold, and the other values change with the mass.", "Masses are in electron masses, at the polar phonons' energy from each band edge, and α is the Fröhlich coupling. The model leaves out short-range forces, which can trap a carrier whatever its α.", "Here k is in the reciprocal vectors of the cell that is given.", "The remaining notes are on the crystal's structure and ground state.", "The gap of a halide in r²SCAN+rVV10 is typically 25 to 35% too narrow, by our tests.", "With spin–orbit coupling a gap in r²SCAN+rVV10 is usually too narrow, so it needn't be nearer the real one than the gap without."], "caution": "Some of these results are doubtful; see the notes after them.", "structure": {"cell": {"a": 10.451, "b": 6.35, "c": 9.499}, "sites": [["Tl", "4c", 0.1682, 0.25, 0.0251], ["I", "4c", 0.1239, 0.25, 0.5421], ["I", "4c", 0.3497, 0.25, 0.3423], ["I", "4c", 0.4153, 0.25, 0.7633]], "relaxed_in": "r²SCAN+rVV10", "starting_structure": "a calculated one from the Materials Project"}, "values": {"electron_frohlich_coupling": null, "electron_polaron_binding_meV": null, "electron_polaron_mass_m_e": null, "hole_frohlich_coupling": null, "hole_polaron_binding_meV": null, "hole_polaron_mass_m_e": null, "mean_longitudinal_polar_phonon_meV": null}, "ground_state": {"method": "r²SCAN+rVV10", "program": "dft", "energy_above_hull_meV_per_atom": 0, "magnetic_order": "none"}, "notes_on_the_results": {"notes": ["A polar vibration is so soft that the coupling depends on small errors in the forces. The lowest polar one lies at 24 cm⁻¹, and its kinetic energy is 69% Tl and 31% I. Adding (2.5 meV)² to the square of each vibration's energy changes the coupling by more than our limit of 8%.", "ε∞ is 6.55 and ε₀ is 20.6, and 1/ε∞ − 1/ε₀, as a mean over directions, is 0.107. The longitudinal polar modes that screen most lie between 5 and 19 meV. One mean stands for them only roughly. Of all this, only ε∞ counts as a value.", "Electrons, at a point near k = (0, 0, 0.44): the conductivity mass is 0.88, and α uses ⟨√m⟩² = 0.92, over 2 bands. Summed over the polar modes, α is 4.26, and with a mean phonon of 9 meV the length √(ħ/2mω) is 21.9 Å. The polaron is bound by 39.1 meV, and its mass is 2.5. The bands' mixing, which is left out, would make the polaron heavier. By direction and band, the masses run from about 0.37 to 2.0 or more, so one mass stands for them only roughly. None of these numbers for the electrons counts as a value, since they rest on that soft vibration.", "Holes, at a point near k = (0, 0.33, 0.49): the conductivity mass is 1.2, and α uses ⟨√m⟩² = 1.2, over 2 bands. Summed over the polar modes, α is 4.72, and with a mean phonon of 9 meV the length √(ħ/2mω) is 19.5 Å. The polaron is bound by 43.8 meV, and its mass is 5.2. With the band's anisotropy, the coupling is taken to add to the polaron's mass as α = 5.23 would in a round band. The bands' mixing, which is left out, would make the polaron heavier. By direction and band, the masses run from about 0.23 to 2.7 or more, so one mass stands for them only roughly. None of these numbers for the holes counts as a value, since they rest on that soft vibration."]}, "run_times": {"this_property": ["r²SCAN+rVV10 finite-difference Γ-point phonons with their ground state (16 atoms, 24 k-points): 99 s on 16 vCPUs (AMD EPYC).", "r²SCAN DFPT permittivity and Born charges with their ground state (16 atoms, 24 k-points, further k-points of its own for the field's response): 20 s on 16 vCPUs (AMD EPYC).", "r²SCAN+rVV10 single point with band energies, 2 runs (16 atoms, 16 k-points): 28 s (bands at 106 k-points) and 95 s (bands at 204 k-points) on 16 vCPUs.", "r²SCAN+rVV10 single point with band energies, 5 runs (16 atoms, 16 k-points): from 13 s (bands at 1 k-point) to 31 s (bands at 10 k-points) on 4 vCPUs, summing to 1.9 min.", "Together these used 72 vCPU-minutes."]}}